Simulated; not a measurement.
{"material": "amorphous Ta₆₆Nb₁₈Zr₁₁La₅ oxide", "nominal_atomic_percent": {"La": 1.47, "Nb": 5.3, "O": 70.54, "Ta": 19.44, "Zr": 3.24}, "how_its_cells_were_made": "The learned potential PET-MAD-S 1.6 cooled 6 melts of about 99 atoms (starting temperature 4000 to 4400 K) at 87 to 97 K/ps, with its pressure corrected to DFT's, to 45% of their starting temperature, and then to 300 K in a few ps. VASP, in r²SCAN+rVV10 without spin, then relaxed each glass's atoms and volume at 0 K. Springs kept the hot anions from pairing. So fast a quench leaves more disorder than a real glass has, and the composition may really crystallise or unmix.", "cell": "Number 3 of 6. One cell's values scatter about the glass's.", "atoms_in_the_cell": {"La": 1, "Nb": 5, "O": 72, "Ta": 20, "Zr": 4}, "structure": {"method": "A learned potential's quench, last relaxed in r²SCAN+rVV10 by our DFT code.", "cubic_cell_side_angstrom": 11.053, "positions_angstrom": {"La": [[9.71, 0.19, 2.57]], "Nb": [[3.8, 1.8, 0.85], [4.48, 4.75, 2.79], [7.75, 2.05, 10.83], [9.35, 7.09, 1.54], [8.29, 4.47, 8.11]], "O": [[5.26, 5.36, 1.3], [9.09, 5.57, 6.12], [2.53, 8.56, 3.93], [0.98, 7.61, 2.36], [5.16, 0.73, 1.54], [5.15, 10.61, 3.86], [6.96, 4.22, 6.46], [0.18, 6.07, 4.43], [7.62, 7.44, 8.16], [0.23, 1.72, 1.61], [3.61, 4.82, 8.97], [9.9, 0.81, 10.59], [9.05, 8.78, 2.35], [2.79, 8.77, 8.76], [1.84, 6.65, 7.98], [8.86, 2.77, 1.41], [7.7, 0.42, 1.24], [6.42, 3.23, 0.02], [4.77, 7.05, 10.4], [10.33, 0.6, 4.89], [3.88, 9.21, 2.01], [7.91, 1.31, 5.65], [3.18, 2.93, 6.96], [10.16, 10.35, 6.97], [7.64, 10.6, 3.66], [9.7, 3.24, 6.74], [4.2, 6.72, 3.59], [4.27, 4.9, 6.2], [8.8, 0.88, 8.19], [10.01, 8.67, 4.87], [1.38, 3.88, 8.51], [9.45, 5.65, 8.9], [4.68, 7.21, 7.59], [10.44, 8.23, 8.68], [4.45, 8.77, 5.77], [3.26, 0.53, 8.14], [0.71, 10.3, 9.68], [4.16, 2.95, 2.47], [8.04, 6.78, 0.24], [6.76, 0.79, 9.84], [1.13, 4.34, 6.09], [5.4, 0.24, 6.8], [2.48, 0.44, 1.12], [8.44, 9.27, 9.94], [1.71, 6.17, 10.57], [6.28, 8.52, 3.1], [2.5, 6.59, 5.71], [5.95, 4.67, 4.01], [0.57, 1.36, 7.16], [0.88, 10.32, 3.58], [6.09, 9.18, 0.68], [7.09, 9.56, 5.88], [2.34, 8.65, 0.29], [8.79, 4.07, 4.12], [6.9, 7.11, 5.51], [1.67, 1.95, 10.05], [1.68, 9.3, 6.31], [5.44, 2.1, 5.02], [8.52, 3.12, 9.39], [6.73, 5.01, 9.0], [5.57, 2.38, 8.04], [2.47, 5.07, 2.97], [0.3, 10.09, 1.18], [10.44, 7.55, 0.04], [8.23, 6.59, 3.4], [4.36, 1.72, 10.18], [3.39, 3.82, 0.26], [0.46, 3.93, 0.36], [0.05, 3.39, 3.72], [5.93, 9.6, 8.37], [4.34, 10.29, 10.12], [10.11, 5.42, 1.95]], "Ta": [[8.9, 7.48, 9.62], [9.57, 1.32, 6.58], [7.58, 5.34, 4.77], [2.98, 8.06, 7.06], [2.59, 4.97, 7.13], [6.33, 0.31, 5.24], [4.52, 8.56, 3.88], [6.23, 8.22, 7.16], [0.16, 9.95, 5.38], [10.48, 4.47, 5.23], [1.89, 4.38, 10.3], [0.7, 0.6, 0.04], [2.03, 1.89, 8.09], [1.88, 6.61, 3.83], [10.47, 3.54, 1.92], [6.36, 10.43, 2.06], [4.34, 8.74, 0.01], [1.81, 9.32, 2.15], [5.24, 3.25, 6.46], [5.19, 0.4, 8.77]], "Zr": [[5.16, 5.02, 10.28], [1.19, 7.94, 9.7], [8.03, 8.49, 4.27], [9.8, 10.37, 9.02]]}}, "density": {"method": "The volume that VASP's r²SCAN+rVV10 gave after the learned potential's quench.", "known_error": "It was 4% from the measured density (root mean square) in 45 oxide glasses and dense films.", "g_per_cm3": 7.06}, "thermal_conductivity": {"method": "Calculated by the harmonic theory of Allen and Feldman, in r²SCAN+rVV10 without spin, by our plane-wave PAW DFT code. That relaxed the cell's atoms again at its volume, to 0.003 eV/Å, and found its force constants by perturbation theory, at 500 eV and Γ. They were interpolated to 4×4×4 wavevectors, with the long-ranged forces of the Born charges. A mode's diffusivity sums its couplings to the others by the heat flux, and we gave that sum's delta function a Gaussian's standard deviation of 1.1 meV, which is four spacings of the lower half of the modes. The modes have Bose–Einstein statistics, and the structure is frozen at every temperature. Anharmonicity, the long free paths of sound waves, any electrons' heat and a film's interfaces are left out.", "known_error": "It usually reads low, and it failed its check on films. For about 55 bulk oxide glasses at room temperature, it gave a median 0.8 of the measured value, and 0.65 to 1.1 for eight in ten. About a quarter of those were measured as diffusivities, which we multiplied by our own heat capacities. For 19 oxide and nitride films the median was 0.8 too, but that range was 0.5 to 1.6, and it predicted the changes between one laboratory's films no better than assuming none. In–Zn and In–Ga–Zn oxides read 0.45 to 0.75, and no oxide of Hf or Zr could be checked. Other temperatures are nearly unchecked, and the cold values can be much lower still, as Si₃N₄'s was at 100 K.", "at_300_k_w_per_m_k": 0.747, "along_x_y_and_z_at_300_k_w_per_m_k": [0.723, 0.73, 0.789], "by_temperature_w_per_m_k": {"100 K": 0.374, "150 K": 0.513, "200 K": 0.615, "250 K": 0.691, "300 K": 0.747, "400 K": 0.821, "500 K": 0.863, "600 K": 0.89}}, "dielectric_response": {"method": "Perturbation theory in r²SCAN+rVV10 by our DFT code, on a shifted 2×2×2 mesh, with the ions' part from the harmonic modes at Γ. One soft mode can dominate that part in a cell.", "known_error": "These weren't themselves checked against measurements. In 356 oxide cells both constants were a median 2% above those of a method in VASP, whose static constant erred by about 25% against measured oxides. That one was 1.6 to 1.8 times too high for five of nine films with much La or Zr, and only 0.4 to 0.6 of the four highest measured constants, those of Nb₂O₅, SrTa₂O₆, LaLuO₃ and a bismuth borate.", "electronic_dielectric_constant": 4.57, "static_dielectric_constant": 21.2, "mean_born_charges_e": {"La": 4.54, "Nb": 6.19, "O": -2.51, "Ta": 6.2, "Zr": 5.38}}, "run_times": ["r²SCAN+rVV10 relaxation, perturbation theory with a field and Allen–Feldman sums in our DFT code (102 atoms): 648 s on 16 vCPUs (AMD EPYC)."]}